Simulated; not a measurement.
{"formula": "VFeIr2", "space_group": "P4/mmm", "property": "magnetocrystalline anisotropy and orbital moments", "method": {"name": "r²SCAN with spin–orbit coupling, in the projected form, by second variation, summed by tetrahedra", "program": "dft", "known_error": "On 20 ferromagnetic metals in our tests, given their measured structures and orders, it had the measured easy direction for 16 and the anisotropy constant within a factor of two for 10, but another order can reverse its sign. r²SCAN has no unique form for spins that can tilt. On 60 random magnets with small cells, in the DFT code but with smearing, older PAW data and coarser k-meshes, the spin–orbit part in its multicollinear form, which we trust less, differed from the projected form's by a median of 21%, and had the other sign for 6. In the projected form, second variation came within 10% of self-consistent runs for 56 of the 58 of those that had both."}, "notes": ["In the calculated order, spins are opposed in all of the Fe–V pairs at 2.71 Å and in none of the Fe–Fe pairs at 3.64 Å. The real crystal's pattern can be another.", "The anisotropy field is 2K/M, the magnetic hardness is √(K/μ₀M²), and the bound on the energy product is for a coercivity as large as that field.", "With so heavy an element, second variation can be a third off a self-consistent result.", "The anisotropy is for 0 K, and includes the dipolar energy. We haven't tested the orbital moments against measurements.", "The remaining notes are on the crystal's structure and ground state.", "r²SCAN puts the magnetic metals Cr, Fe and Co too low in energy beside many of their compounds, so one that has been made can seem unstable, most of all where that element is among its competing phases.", "r²SCAN can give a metal moments that are too large, or that the real one lacks, and can choose the wrong order."], "caution": "The crystal's structure or ground state is in some doubt; see the notes after the results.", "values": {"anisotropy_constant_MJ_per_m3": 3.19, "anisotropy_energy_meV_per_magnetic_atom": 0.53, "easy_axis": "c", "direction_is_clear_of_the_k_point_error": true, "anisotropy_field_T": 19, "magnetic_hardness_parameter": 4.76, "bound_on_the_energy_product_kJ_per_m3": 35, "spin_magnetisation_T": 0.42, "orbital_moments_μB": {"spins along c": {"V": 0.015, "Fe": 0.071, "Ir": 0.016}, "spins along a": {"V": -0.013, "Fe": 0.085, "Ir": 0.02}}}, "structure": {"cell": {"a": 3.836, "c": 3.637}, "sites": [["V", "1a", 0, 0, 0], ["Fe", "1c", 0.5, 0.5, 0], ["Ir", "2e", 0, 0.5, 0.5]], "relaxed_in": "r²SCAN", "starting_structure": "a calculated one from the Alexandria database"}, "ground_state": {"method": "r²SCAN", "program": "dft", "energy_above_hull_meV_per_atom": 42, "magnetic_order": "ferrimagnetic", "kind_of_order_is_decided_in_this_method": false}, "notes_on_the_results": {"notes": ["Spin–orbit coupling is added to the collinear state by second variation. In r²SCAN the spin moments within atomic spheres are V −1.11, Fe 2.90, Ir 0.18 μB. The magnetic atoms are taken to be those of V and Fe.", "The easy axis is c. Spins at right angles to it, along a, cost 0.53 meV per magnetic atom more, so K = 3.19 MJ/m³, to within about 0.36 from the k-points and how they are summed.", "In meV per magnetic atom, the energy along a less that along c is made of +0.46 from spin–orbit coupling in second variation with smearing, +0.05 from removing the smearing and +0.03 from the dipolar fields between the atoms (without a sample's shape). Half the change in each element's spin–orbit energy is V −0.04, Fe −0.30, Ir +0.76. That splits what two elements cause together equally between them, and would add up to the first part if second order were exact.", "Orbital moments are means over a site's atoms, projected on orthogonalised (Löwdin) atomic orbitals, in second variation, and positive where parallel to the atom's spin.", "The dipolar part is summed over the spin density of the run without spin–orbit coupling. It leaves out each atom's field on itself, taking an atom to be all the points that lie nearest to it.", "In its projected form, r²SCAN sees the spin density only along the direction that is being tested, so a tilt of the spins away from that direction has no exchange field.", "The finest k-mesh has 18,522 points. The directions' energies are summed on it by tetrahedra, which have no smearing but converge more slowly with the k-mesh. The density, the spin and orbital moments and the elements' shares have a Gaussian smearing of 0.1 eV. The PAW data and the cutoff, of 627 eV, are the defaults of the DFT code.", "The remaining notes are on the crystal's structure and ground state.", "The magnetic order is undecided, since the lowest states are too close to rank with confidence."]}, "run_times": {"this_property": ["r²SCAN single point (4 atoms, 686 k-points, spin-polarised): 15 s on 4 vCPUs (Intel Xeon).", "NumPy and SciPy, dipolar sum over the spin density: 2 s on 4 vCPUs (Intel Xeon).", "r²SCAN single point with force-theorem magnetic anisotropy, continued from the converged state, 2 runs (4 atoms, 686 k-points, spin-polarised): 1.8 min (5,488-point k-mesh for the non-self-consistent bands) and 3.4 min (18,522-point k-mesh for the non-self-consistent bands) on 4 vCPUs (Intel Xeon).", "Together these used 22 vCPU-minutes."]}}